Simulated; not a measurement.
{"formula": "CaIn2SnO6", "space_group": "R3", "property": "refractive index and optical absorption", "method": {"name": "r²SCAN by independent particles, moved to HSE06's gap, without excitons, local fields, phonons or spin–orbit coupling", "program": "dft", "known_error": "In our tests on 54 crystals with direct gaps over 1.2 eV, it missed the refractive index measured below the gap by 3% on average, while Abbe numbers were about a quarter too high, and absorption near the edge was often only half the measured."}, "notes": ["The onsets share the error of HSE06's gap. In our tests on 31 oxides and halides of Zn, Cd, Ga, In, Ge, Sn or Sb, HSE06's gap was nearly always narrower than the measured one, by 0.55 eV on average.", "The remaining notes are on the crystal's structure and ground state.", "The gap of an oxide of Zn, Cd, In or tetravalent Sn in r²SCAN is often half the real one."], "values": {"refractive_index_at_long_wavelengths": 1.94, "electronic_permittivity": 3.77, "refractive_index_at_589_nm": 1.99, "refractive_index_at_589_nm_by_polarisation": {"across c": 2.0, "along c": 1.96}, "birefringence_at_long_wavelengths": 0.037, "birefringence_at_589_nm": 0.038, "abbe_number": 27, "onset_of_direct_absorption_at_1_per_μm_eV": 3.74, "onset_above_band_gap_eV": 0.38, "onset_of_direct_absorption_at_10_per_μm_eV": 4.37, "direct_absorption_at_589_nm_per_μm": 0, "efficiency_of_an_ideal_solar_cell_0.5_μm_thick_by_direct_absorption_percent": 0.7}, "structure": {"cell": {"a": 5.53, "c": 14.744}, "sites": [["Ca", "3a", 0, 0, 0], ["In", "3a", 0, 0, 0.2156], ["In", "3a", 0, 0, 0.7206], ["Sn", "3a", 0, 0, 0.5128], ["O", "9b", 0.0118, 0.3579, 0.7827], ["O", "9b", 0.0635, 0.6897, 0.2755]], "relaxed_in": "r²SCAN", "starting_structure": "a calculated one from the Alexandria database"}, "ground_state": {"method": "r²SCAN", "program": "dft", "energy_above_hull_meV_per_atom": 35, "magnetic_order": "none"}, "notes_on_the_results": {"notes": ["Every transition is moved up by 0.91 eV, which makes the least direct gap 3.42 eV, as in HSE06. The band gap in HSE06 is 3.36 eV, and without phonons nothing is absorbed between the two.", "The transition across r²SCAN's least direct gap, at Γ, is weak: its Kane energy 2|p|²/m is 0.29 eV, as a mean over polarisations (0.43 across c and 0.00 along c). That is summed over the 2 transitions within about 0.03 eV of the lowest. The first transition at that point whose mean Kane energy is 1 eV or more lies 0.33 eV higher.", "Direct absorption that is under 1 per μm, but can still matter in a thick piece, begins at the least direct gap of 3.42 eV.", "The polarisations' onsets lie close together: their spread, from where one reaches 1 per μm to where all do, is 0.02 eV.", "Up to 10 eV, the mean ε₂, smoothed, has peaks of 3.2 at 7.8 eV and 4.5 at 9.5 eV."]}, "run_times": {"this_property": ["HSE06 single point with band energies (10 atoms, 4×4×4 k-mesh, bands at 1 k-point): 22 s on 16 vCPUs (AMD EPYC).", "r²SCAN single point with independent-particle optics, 2 runs (10 atoms, 5×5×5 k-mesh): 12 s (1 k-point for the optics, 21 empty bands) and 4.3 min (35 empty bands) on 4 vCPUs (AMD EPYC).", "Together these used 24 vCPU-minutes."]}}